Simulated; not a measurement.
{"formula": "Ca5AuZn2", "space_group": "I4/mcm", "property": "optical response and colour of a metal", "method": {"name": "r²SCAN", "program": "dft", "known_error": "In our tests on 21 metals, its reflectance near 633 nm missed the measured one by 4 percentage points in the median, but by 19 to 28 in copper, TiN and AuAl₂, and in an earlier test by 38 in VN."}, "notes": ["The spectrum is that of independent particles, without local fields or spin–orbit coupling. The free electrons' damping isn't calculated, but taken as 0.1 eV. The transitions between bands are smeared by 0.1 eV, and their lifetimes, which would smooth peaks and dips, are left out.", "A reflectance is a flat surface's at normal incidence, and the colour is that of its mirror reflection in daylight. They and ε are means over polarisations. The film is free-standing and has that mean ε, and the sunlight is AM1.5G. The sphere is far smaller than the wavelength, and a value for a range is a mean over photon energy.", "The lowest plasmon is taken as the first energy at which ε₁ rises through zero with an ε₂ under 2, or under 5 if that zero is sharp. The strongest peak of energy loss can lie far higher. Over 8 eV ε₁ often grazes zero, so the plasmon can be many eV wide, and another zero could have counted. Its energy hasn't been tested against measurement."], "structure": {"cell": {"a": 7.557, "c": 15.951}, "sites": [["Ca", "4c", 0, 0, 0], ["Ca", "16l", 0.1761, 0.6761, 0.1499], ["Au", "4a", 0, 0, 0.25], ["Zn", "8h", 0.3863, 0.8863, 0]], "relaxed_in": "r²SCAN", "starting_structure": "a calculated one from the Alexandria database"}, "values": {"unscreened_plasma_energy_of_free_electrons_eV": 2.73, "least_unscreened_plasma_energy_over_polarisations_eV": 2.36, "polarisation_of_plasmon_and_onset": "across c", "lowest_plasmon_eV": 10.35, "interband_onset_eV": null, "reflectance_percent": {"450 nm": 71, "550 nm": 69, "633 nm": 69, "650 nm": 70}, "permittivity_at_633_nm": {"ε1": -10, "ε2": 9.6}, "interband_ε2": {"0.5 eV": 76, "0.75 eV": 48, "1 eV": 37, "1.25 eV": 26, "1.5 eV": 15, "2 eV": 9.2, "3 eV": 2.0, "5 eV": 3.9}, "plasmonic_quality_−ε1/ε2_at_633_nm": 1.1, "colour_CIELAB": {"L*": 87, "a*": 0, "b*": -1, "C*": 1}, "sunlight_absorbed_by_an_opaque_piece_percent": 29, "daylight_through_a_10_nm_film_percent": 43, "width_of_hyperbolic_range_eV": 0.0, "absorption_of_a_small_sphere_in_water_um2_per_um3": {"400 to 700 nm": 49, "700 to 1350 nm": 5.1}, "mean_interband_ε2_from_800_to_2500_nm": 37}, "ground_state": {"method": "r²SCAN", "program": "dft", "energy_above_hull_meV_per_atom": 14, "magnetic_order": "none"}, "notes_on_the_results": {"notes": ["The free electrons' plasma energy is 2.73 eV (2.9 across c and 2.4 along c). The plasmon is given for light polarised across c, where the crystal conducts best. That polarisation's ε₁ first rises through zero at 4.08 eV, but with an ε₂ of 2.2 that is too damped to count as a plasmon. With such a loss a zero counts only if its width is under a fifth of its energy, and this one's width is 1.25 eV. The lowest zero that is sharp, or has little loss, is the plasmon at 10.35 eV. By axis, the lowest plasmons are: none under 8 eV (a zero at 4.08 eV is too damped) across c and 3.20 eV along c.", "Up to 8 eV, the mean ε₂ of the transitions between bands has a local peak of 4.3 at 5.2 eV. For light polarised across c, the ε₂ of the transitions between bands is already over 1 at 0.3 eV, the lowest energy that is looked at, so no onset is given. A clear window, in which it stays under 1 just above the plasmon, is looked for only where the plasmon lies under 5 eV.", "Between 0.5 and 5 eV, a small sphere of it in water absorbs with its most prominent peak at 3.12 eV, where its cross-section for each volume is 140 μm² per μm³ and ε is −3.4 + 1.9i for the polarisation that absorbs most. The sphere's plasmon needs ε₁ near −3.5 and a small ε₂.", "From 5.26 eV to 5.77 eV, ε₁ is negative for one polarisation and positive for another, and that is the widest of several such stretches. But to count as hyperbolic it has to be larger in size than ε₂ in both, and no such range is 0.05 eV wide. Within that stretch it comes nearest at 5.68 eV, where ε is −0.43 + 3.7i across c and 0.56 + 4.5i along c."]}, "run_times": {"this_property": ["r²SCAN single point with independent-particle optics (16 atoms, 147 k-points, 269 bands, k·p interpolation between the k-points): 2.6 min on 4 vCPUs (AMD EPYC)."]}}